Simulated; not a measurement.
{"material": "La(111) on Mo-ended Mo₂B(001) (CuAl₂ structure)", "family": "metal films on borides", "design": {"metal": "La(111)", "substrate": "Mo2B(001):Mo"}, "interface": "La(111) on Mo-ended Mo₂B(001) (CuAl₂ structure)", "metal_structure": "fcc", "model": "A clean film on a clean face, at 0 K. It is strained to a common cell with at least six of its atoms to a layer, and never to a smaller one or a multiple of that, even where the two lattices match, so it usually meets the face at many different sites. The work of adhesion is the work to part them, or twice the metal's surface energy if that is less. The contact angle follows from it by the Young–Dupré equation.", "method": "r²SCAN+rVV10 with PAW at 450 eV, in the DFT code. The learned potential PET-MAD searched for the face's reconstruction and the film's placing, and DFT relaxed the lowest that it found, with the ceramic's lower half held and the film's outer layers rigid. There is no dipole correction. Each material's crystal and surface energy, and an insulator's band edges, were calculated once beforehand, and aren't among this design's timed runs.", "check_against_measurements": {"summary": "The work of adhesion was compared with published wetting, mostly read at second hand (Samsonov 1973, Passerone 2006 and 2007, and others). Nearly all is of liquid drops, whose works were divided by 0.78, the median ratio of the liquids' measured tensions to the calculated surface energies. On 18 pairs, changes were 1.21 J/m² off, against 1.36 for predicting none. All 18 were calculated to wet fully, though 13 were measured at over 90°, perhaps on oxidised faces. Each value is then twice the metal's surface energy, whatever the substrate. With one disputed pair, Cu on TiB₂, the method is no better than predicting no change. The height is unchecked. Those pairs are all on TiB₂, ZrB₂ and HfB₂, so the other borides are unchecked, as are films of Sb, Bi and compounds.", "properties": {"work of adhesion": {"bar": "missed, with an error in a change of 1.21 J/m² where at most 0.45 was allowed, and 55% of signs right where 80% were needed", "least_change_taken_as_resolved": "1.3 J/m²"}}}, "warnings": ["This face's ending names its highest atoms, or an ionic crystal's highest cation, which needn't make up its whole outer plane.", "To fit the cell, the film is strained by over 7% in one direction, far more than a thick film would hold. The work to part is that strained film's, while the metal's surface energy, which sets the contact angle and caps the work of adhesion, is the unstrained one."], "work_of_adhesion_J_per_m2": 1.7, "work_to_part_J_per_m2": 3.14, "work_to_part_before_sides_relax_J_per_m2": 3.37, "work_to_part_by_PET_MAD_J_per_m2": 2.74, "given_back_as_sides_relax_J_per_m2": {"film": 0.11, "ceramic": 0.13}, "contact_angle_degrees": 0, "metal_surface_energy_J_per_m2": 0.85, "ceramic_surface_energy_mean_of_both_faces_J_per_m2": 3.36, "first_layer_above_highest_ceramic_atom_angstrom": 2.44, "first_layer_to_nearest_ceramic_atom": {"La–Mo": {"least_angstrom": 2.78, "mean_angstrom": 2.85, "film_atoms": 8, "film_atoms_near_the_least": 8, "near_means_within_angstrom": 0.35}, "La–B": {"least_angstrom": 3.21, "mean_angstrom": 3.97, "film_atoms": 8, "film_atoms_near_the_least": 2, "near_means_within_angstrom": 0.35}}, "in_the_top_angstrom_of_a_cell_of_the_bare_face": "4 Mo and 1 B", "area_angstrom2": 91.7, "film_principal_strains": [0.0573, -0.0844], "angle_as_laid_between_film_shortest_in_plane_bond_and_face_shortest_repeat_degrees": 11.3, "k_mesh": [4, 2, 1], "crystals": ["Mo₂B is indexed in I4/mcm, with a = 5.530 Å, c = 4.740 Å, as DFT relaxed it. It started from the Crystallography Open Database's entry 1511240, which PET-MAD relaxed first."], "structure_relaxed_by_PET_MAD": {"cell_angstrom": [[5.53, 5.53, 0.0], [-11.06, 5.53, 0.0], [0.0, 0.0, 30.58]], "elements": ["Mo", "Mo", "Mo", "Mo", "Mo", "Mo", "Mo", "Mo", "Mo", "Mo", "Mo", "Mo", "B", "B", "B", "B", "B", "B", "Mo", "Mo", "Mo", "Mo", "Mo", "Mo", "Mo", "Mo", "Mo", "Mo", "Mo", "Mo", "B", "B", "B", "B", "B", "B", "Mo", "Mo", "Mo", "Mo", "Mo", "Mo", "Mo", "Mo", "Mo", "Mo", "Mo", "Mo", "B", "B", "B", "B", "B", "B", "Mo", "Mo", "Mo", "Mo", "Mo", "Mo", "Mo", "Mo", "Mo", "Mo", "Mo", "Mo", "B", "B", "B", "B", "B", "B", "La", "La", "La", "La", "La", "La", "La", "La", "La", "La", "La", "La", "La", "La", "La", "La", "La", "La", "La", "La", "La", "La", "La", "La", "La", "La", "La", "La", "La", "La", "La", "La"], "positions_angstrom": [[-1.853, 4.462, 13.289], [-7.404, 4.377, 13.355], [3.618, 4.639, 13.177], [-4.483, 3.74, 13.33], [-4.606, 9.211, 13.267], [1.166, 3.535, 13.314], [1.896, 6.699, 13.36], [-3.679, 6.584, 13.297], [-9.152, 6.422, 13.18], [-0.927, 1.858, 13.263], [-1.049, 7.324, 13.334], [-6.699, 7.511, 13.317], [-2.755, 2.76, 11.937], [-2.776, 8.298, 11.956], [-8.294, 8.294, 11.854], [-5.583, 5.57, 12.464], [-0.002, 0.002, 12.243], [0.057, 5.488, 12.486], [0.894, 7.321, 10.976], [-4.628, 7.309, 10.972], [0.889, 1.81, 10.918], [-1.804, 0.914, 10.915], [-1.779, 6.429, 10.989], [-7.322, 6.413, 10.952], [-0.9, 3.754, 10.97], [-6.425, 3.731, 10.975], [-6.418, 9.249, 10.92], [-3.754, 4.628, 10.99], [-3.725, 10.14, 10.92], [1.79, 4.646, 10.954], [-2.772, 2.781, 9.872], [-2.755, 8.276, 9.866], [2.767, 2.764, 9.87], [-5.527, 5.524, 9.652], [0.001, -0.001, 9.65], [-0.004, 5.536, 9.652], [-1.828, 4.593, 8.545], [-7.358, 4.593, 8.545], [3.703, 4.593, 8.545], [-4.593, 3.702, 8.545], [-4.593, 9.233, 8.545], [0.938, 3.702, 8.545], [1.828, 6.468, 8.545], [-3.702, 6.468, 8.545], [-9.233, 6.468, 8.545], [-0.938, 1.828, 8.545], [-0.938, 7.358, 8.545], [-6.468, 7.358, 8.545], [-5.53, 5.53, 7.391], [-11.06, 5.53, 7.391], [0.0, 5.53, 7.391], [-2.765, 2.765, 7.383], [-2.765, 8.295, 7.383], [-8.295, 8.295, 7.383], [0.929, 7.368, 6.202], [-4.601, 7.368, 6.202], [0.929, 1.838, 6.202], [-1.838, 0.929, 6.202], [-1.838, 6.459, 6.202], [-7.368, 6.459, 6.202], [-0.929, 3.692, 6.202], [-6.459, 3.692, 6.202], [-6.459, 9.222, 6.202], [-3.692, 4.601, 6.202], [-3.692, 10.131, 6.202], [1.838, 4.601, 6.202], [-2.765, 2.765, 5.5], [-2.765, 8.295, 5.5], [-8.295, 8.295, 5.5], [-5.53, 5.53, 5.506], [-11.06, 5.53, 5.506], [0.0, 5.53, 5.506], [-7.094, 9.77, 15.788], [-3.952, 12.34, 15.827], [-7.584, 13.244, 15.87], [-11.066, 13.885, 15.99], [-3.511, 8.821, 15.814], [-10.634, 10.517, 15.617], [-8.259, 16.641, 15.999], [-0.493, 11.6, 15.656], [-5.405, 7.881, 18.888], [-2.373, 10.479, 18.876], [-5.884, 11.331, 18.939], [-9.412, 11.961, 18.906], [-12.828, 12.8, 19.103], [-3.045, 13.999, 18.981], [-6.592, 14.635, 18.888], [-10.005, 15.458, 19.046], [-3.594, 6.193, 22.06], [-0.829, 8.958, 22.06], [-4.285, 9.649, 22.06], [-7.741, 10.34, 22.06], [-11.198, 11.032, 22.06], [-1.52, 12.414, 22.06], [-4.976, 13.105, 22.06], [-8.433, 13.797, 22.06], [-6.359, 8.958, 25.08], [-3.594, 11.723, 25.08], [-7.05, 12.414, 25.08], [-10.506, 13.105, 25.08], [-2.903, 8.267, 25.08], [-9.815, 9.649, 25.08], [-7.741, 15.87, 25.08], [-0.138, 11.032, 25.08]]}, "structure_relaxed_by_DFT": {"cell_angstrom": [[5.53, 5.53, 0.0], [-11.06, 5.53, 0.0], [0.0, 0.0, 30.58]], "elements": ["Mo", "Mo", "Mo", "Mo", "Mo", "Mo", "Mo", "Mo", "Mo", "Mo", "Mo", "Mo", "B", "B", "B", "B", "B", "B", "Mo", "Mo", "Mo", "Mo", "Mo", "Mo", "Mo", "Mo", "Mo", "Mo", "Mo", "Mo", "B", "B", "B", "B", "B", "B", "Mo", "Mo", "Mo", "Mo", "Mo", "Mo", "Mo", "Mo", "Mo", "Mo", "Mo", "Mo", "B", "B", "B", "B", "B", "B", "Mo", "Mo", "Mo", "Mo", "Mo", "Mo", "Mo", "Mo", "Mo", "Mo", "Mo", "Mo", "B", "B", "B", "B", "B", "B", "La", "La", "La", "La", "La", "La", "La", "La", "La", "La", "La", "La", "La", "La", "La", "La", "La", "La", "La", "La", "La", "La", "La", "La", "La", "La", "La", "La", "La", "La", "La", "La"], "positions_angstrom": [[-1.832, 4.464, 13.247], [-7.422, 4.339, 13.343], [3.613, 4.708, 13.132], [-4.496, 3.764, 13.282], [-4.68, 9.168, 13.211], [1.222, 3.504, 13.303], [1.868, 6.687, 13.32], [-3.694, 6.612, 13.245], [-9.151, 6.331, 13.122], [-0.846, 1.859, 13.196], [-1.014, 7.296, 13.28], [-6.77, 7.539, 13.298], [-2.745, 2.755, 11.952], [-2.782, 8.301, 11.935], [-8.298, 8.292, 11.832], [-5.603, 5.583, 12.437], [-0.004, -0.015, 12.116], [0.071, 5.466, 12.422], [0.914, 7.308, 10.956], [-4.632, 7.298, 10.932], [0.889, 1.812, 10.892], [-1.819, 0.909, 10.883], [-1.777, 6.433, 10.967], [-7.309, 6.422, 10.915], [-0.902, 3.755, 10.936], [-6.442, 3.754, 10.962], [-6.421, 9.242, 10.888], [-3.753, 4.625, 10.967], [-3.716, 10.147, 10.886], [1.782, 4.631, 10.919], [-2.78, 2.786, 9.862], [-2.748, 8.273, 9.868], [2.764, 2.762, 9.855], [-5.524, 5.516, 9.657], [-0.0, -0.001, 9.69], [-0.006, 5.542, 9.662], [-1.828, 4.593, 8.545], [-7.358, 4.593, 8.545], [3.703, 4.593, 8.545], [-4.593, 3.702, 8.545], [-4.593, 9.233, 8.545], [0.938, 3.702, 8.545], [1.828, 6.468, 8.545], [-3.702, 6.468, 8.545], [-9.233, 6.468, 8.545], [-0.938, 1.828, 8.545], [-0.938, 7.358, 8.545], [-6.468, 7.358, 8.545], [-5.53, 5.53, 7.391], [-11.06, 5.53, 7.391], [0.0, 5.53, 7.391], [-2.765, 2.765, 7.383], [-2.765, 8.295, 7.383], [-8.295, 8.295, 7.383], [0.929, 7.368, 6.202], [-4.601, 7.368, 6.202], [0.929, 1.838, 6.202], [-1.838, 0.929, 6.202], [-1.838, 6.459, 6.202], [-7.368, 6.459, 6.202], [-0.929, 3.692, 6.202], [-6.459, 3.692, 6.202], [-6.459, 9.222, 6.202], [-3.692, 4.601, 6.202], [-3.692, 10.131, 6.202], [1.838, 4.601, 6.202], [-2.765, 2.765, 5.5], [-2.765, 8.295, 5.5], [-8.295, 8.295, 5.5], [-5.53, 5.53, 5.506], [-11.06, 5.53, 5.506], [0.0, 5.53, 5.506], [-6.97, 9.742, 15.822], [-3.918, 12.406, 15.852], [-7.519, 13.206, 15.763], [-11.037, 13.857, 15.888], [-3.517, 8.841, 15.834], [-10.594, 10.426, 15.618], [-8.24, 16.577, 15.887], [-0.444, 11.665, 15.581], [-5.414, 7.762, 18.964], [-2.39, 10.504, 18.96], [-5.635, 11.325, 19.016], [-9.385, 12.052, 18.961], [-12.81, 12.611, 19.085], [-3.105, 14.167, 19.07], [-6.686, 14.584, 18.98], [-9.815, 15.623, 19.045], [-3.643, 6.325, 21.982], [-0.878, 9.09, 21.982], [-4.334, 9.781, 21.982], [-7.79, 10.472, 21.982], [-11.246, 11.163, 21.982], [-1.569, 12.546, 21.982], [-5.025, 13.237, 21.982], [-8.482, 13.928, 21.982], [-6.408, 9.09, 25.001], [-3.643, 11.855, 25.001], [-7.099, 12.546, 25.001], [-10.555, 13.237, 25.001], [-2.951, 8.398, 25.001], [-9.864, 9.781, 25.001], [-7.79, 16.002, 25.001], [-0.186, 11.163, 25.001]]}, "work_of_adhesion_is_capped": "The calculated work to part is larger than the metal's own work of cohesion, so the work of adhesion is the latter. The work to part is the interface's, and a margin of under about 0.1 J/m² doesn't settle which would break first.", "run_times": ["search of a film's placings with PET-MAD (104 atoms): 62 s on 16 vCPUs (Intel Xeon).", "r²SCAN+rVV10 relaxation of a slab, 5 runs (32 to 104 atoms): 93 to 616 s each on 16 vCPUs (AMD EPYC)."]}